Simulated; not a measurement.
{"formula": "Ce3Si2S8Cl", "space_group": "C2/c", "property": "Bader charges", "method": {"name": "r²SCAN, with Bader's analysis of the density", "program": "our DFT code", "known_error": "In our tests on over 100 crystals, our DFT code's and VASP's mean charges of an element differed by 0.01 e in the median, and by about 0.3 e at most, in perchlorates, where our DFT code's match a calculation with all the electrons."}, "notes": ["A Bader charge is not an oxidation state: in a salt it's usually smaller, and in an alloy it also counts how the atoms share the space.", "Our own script averages the atoms' charges, and gives any maximum of the density on a bond between two like atoms of a non-metal or metalloid to those atoms.", "The remaining notes are on the crystal's structure and ground state.", "r²SCAN leaves the 4f electron of trivalent Ce at the Fermi level, which can make an insulator a metal. A partly filled 4f shell has several states in r²SCAN, and a calculation can end in one that is up to 0.1 eV per atom above the lowest.", "r²SCAN can choose the wrong magnetic order, or give one to a crystal that really has none."], "caution": "The crystal's structure or ground state is in some doubt; see the notes after the results.", "values": {"mean_charges_e": {"Ce": 1.97, "Si": 2.73, "S": -1.33, "Cl": -0.75}, "mean_basin_volumes_Å3": {"Ce": 20.3, "Si": 5.2, "S": 28.1, "Cl": 33.3}}, "structure": {"cell": {"a": 15.672, "b": 7.73, "c": 11.06, "beta": 96.5}, "sites": [["Ce", "4e", 0, 0.1177, 0.25], ["Ce", "8f", 0.1931, 0.3786, 0.6869], ["Si", "8f", 0.1606, 0.0309, 0.0312], ["S", "8f", 0.0656, 0.1555, 0.5549], ["S", "8f", 0.1465, 0.2487, 0.1419], ["S", "8f", 0.1485, 0.0884, 0.8431], ["S", "8f", 0.2155, 0.4264, 0.4155], ["Cl", "4e", 0, 0.4955, 0.25]], "relaxed_in": "r²SCAN", "starting_structure": "a measured one from the Crystallography Open Database"}, "ground_state": {"method": "r²SCAN", "program": "our DFT code", "energy_above_hull_meV_per_atom": 0, "magnetic_order": "antiferromagnetic", "kind_of_order_is_decided_in_this_method": false}, "notes_on_the_results": {"notes": ["The remaining notes are on the crystal's structure and ground state.", "The magnetic order is undecided, since the lowest states are too close to rank with confidence.", "Beside the open 4f shell of trivalent Ce, the gap in r²SCAN usually opens at the 4f levels, and one of this size was typically a third of HSE06's in our tests."]}, "run_times": {"this_property": ["Our DFT code, r²SCAN single point with Bader charges (28 atoms, 60 k-points, spin-polarised): 6.7 min on 16 vCPUs (AMD EPYC)."]}}